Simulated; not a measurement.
{"formula": "Ba2InBi2", "space_group": "P4/mbm", "property": "Bader charges", "method": {"name": "r²SCAN+rVV10, with Bader's analysis of the density", "program": "our DFT code", "known_error": "In our tests on over 100 crystals, our DFT code's and VASP's mean charges of an element differed by 0.01 e in the median, and by about 0.3 e at most, in perchlorates, where our DFT code's match a calculation with all the electrons."}, "notes": ["A Bader charge is not an oxidation state: in a salt it's usually smaller, and in an alloy it also counts how the atoms share the space.", "Our own script averages the atoms' charges, and gives any maximum of the density on a bond between two like atoms of a non-metal or metalloid to those atoms.", "Electrons between the atoms, as in an electride, count as an atom's unless the density has a maximum there.", "The values leave out spin–orbit coupling."], "caution": "The crystal's structure or ground state is in some doubt; see the notes after the results.", "structure": {"cell": {"a": 8.699, "c": 5.052}, "sites": [["Ba", "4g", 0.1769, 0.6769, 0], ["In", "2b", 0, 0, 0.5], ["Bi", "4h", 0.3766, 0.8766, 0.5]], "relaxed_in": "r²SCAN+rVV10", "starting_structure": "a calculated one from the Alexandria database"}, "values": {"mean_charges_e": {"Ba": 1.23, "In": -0.41, "Bi": -1.02}, "mean_basin_volumes_Å3": {"Ba": 30.6, "In": 42.7, "Bi": 43.6}}, "ground_state": {"method": "r²SCAN+rVV10", "program": "our DFT code", "energy_above_hull_meV_per_atom": 95, "magnetic_order": "none"}, "notes_on_the_results": {"notes": ["The remaining notes are on the crystal's structure and ground state.", "Another structure of this formula, one from Alexandria in space group Cmc2_1, lies 25 meV per atom below the crystal."]}, "run_times": {"this_property": ["Our DFT code, r²SCAN+rVV10 single point with Bader charges (10 atoms, 250 k-points): 50 s on 4 vCPUs (Intel Xeon)."]}}